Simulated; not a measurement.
{"formula": "CeY3S6", "space_group": "P2_1/m", "property": "Bader charges", "method": {"name": "r²SCAN, with Bader's analysis of the density", "program": "our DFT code", "known_error": "In our tests on over 100 crystals, our DFT code's and VASP's mean charges of an element differed by 0.01 e in the median, and by about 0.3 e at most, in perchlorates, where our DFT code's match a calculation with all the electrons."}, "notes": ["Sites are numbered by element in the order of the structure's list, and are given only where an element's atoms differ by 0.05 e or more.", "A Bader charge is not an oxidation state: in a salt it's usually smaller, and in an alloy it also counts how the atoms share the space.", "Our own script averages the atoms' charges, and gives any maximum of the density on a bond between two like atoms of a non-metal or metalloid to those atoms.", "The remaining notes are on the crystal's structure and ground state.", "r²SCAN leaves the 4f electron of trivalent Ce at the Fermi level, which can make an insulator a metal. A partly filled 4f shell has several states in r²SCAN, and a calculation can end in one that is up to 0.1 eV per atom above the lowest.", "Beside the open 4f shell of trivalent Ce, Eu or Yb, the gap in r²SCAN usually opens at the 4f levels, and was 4 to 8 times too narrow in our tests on five oxides.", "r²SCAN can choose the wrong magnetic order, or give one to a crystal that really has none."], "caution": "The crystal's structure or ground state is in some doubt; see the notes after the results.", "structure": {"cell": {"a": 11.098, "b": 4.008, "c": 11.361, "beta": 108.73}, "sites": [["Ce", "2e", 0.0487, 0.25, 0.1936], ["Y", "2e", 0.1611, 0.25, 0.5865], ["Y", "2e", 0.4408, 0.25, 0.3328], ["Y", "2e", 0.6797, 0.25, 0.0017], ["S", "2e", 0.1177, 0.25, 0.9627], ["S", "2e", 0.395, 0.25, 0.5589], ["S", "2e", 0.4775, 0.25, 0.1114], ["S", "2e", 0.7347, 0.25, 0.7721], ["S", "2e", 0.8046, 0.25, 0.2511], ["S", "2e", 0.9178, 0.25, 0.5935]], "relaxed_in": "r²SCAN", "starting_structure": "a calculated one from the Materials Project"}, "values": {"mean_charges_e": {"Ce": 1.91, "Y": 2.04, "S": -1.34}, "charges_of_unlike_sites_e": {"S1": -1.29, "S2": -1.38, "S3": -1.34, "S4": -1.35, "S5": -1.32, "S6": -1.36}, "mean_basin_volumes_Å3": {"Ce": 20.0, "Y": 14.5, "S": 29.3}}, "ground_state": {"method": "r²SCAN", "program": "our DFT code", "energy_above_hull_meV_per_atom": 0, "magnetic_order": "antiferromagnetic", "kind_of_order_is_decided_in_this_method": false}, "notes_on_the_results": {"notes": ["The remaining notes are on the crystal's structure and ground state.", "The magnetic order is undecided, since the lowest states are too close to rank with confidence.", "The gap depends on the order: in r²SCAN and on the same k-points, another state, with a net moment of 1.0 μB per formula unit, has a gap that is 0.09 eV narrower."]}, "run_times": {"this_property": ["Our DFT code, r²SCAN single point with Bader charges (40 atoms, 48 k-points, spin-polarised): 29 min on 16 vCPUs (AMD EPYC)."]}}